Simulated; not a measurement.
{"formula": "La5Au2N2", "space_group": "Ima2", "property": "Mössbauer parameters", "of": {"nucleus": "197Au"}, "method": {"name": "r²SCAN+rVV10", "program": "dft", "known_error": "Those of linear gold(I) were 11 to 38% too small, and those of square-planar gold(III) up to 1.9 mm/s off, most of all where the measured one is near zero."}, "notes": ["Spin–orbit coupling is left out, which can move the gradients at and beside Au. In our tests it moved some heavy elements' by next to nothing, and Bi's in Bi₂Se₃ by over half.", "The line was fitted to shifts from −1.47 to +2.45 mm/s, so one outside that range may be further off."], "values": {"sites": {"Au": {"isomer_shift_mm_per_s": null, "quadrupole_splitting_mm_per_s": 2.07, "Vzz_1e21_V_per_m2": 17.8, "asymmetry": 0.77, "Vzz_axis": "at 55° to its shortest bond (to La)"}}}, "structure": {"cell": {"a": 18.721, "b": 7.268, "c": 7.028}, "sites": [["La", "4b", 0.25, 0.1289, 0], ["La", "8c", 0.0153, 0.2431, 0.1407], ["La", "8c", 0.1416, 0.5639, 0.9205], ["Au", "8c", 0.1046, 0.5221, 0.3827], ["N", "4a", 0, 0, 0.3992], ["N", "4b", 0.25, 0.0754, 0.3445]], "relaxed_in": "r²SCAN+rVV10", "starting_structure": "a calculated one from the Alexandria database"}, "ground_state": {"method": "r²SCAN+rVV10", "program": "dft", "energy_above_hull_meV_per_atom": 62, "magnetic_order": "none"}, "notes_on_the_results": {"notes": ["The parameters are for atoms at rest. Velocities are for the γ ray of 77.3 keV. The splitting has the sign of eQVzz, for the ground level's tabulated quadrupole moment Q of +547 mb (Stone, IAEA, INDC(NDS)-0833, 2021).", "At Au the isomer shift comes out as +7.35 mm/s.", "By Löwdin's projections in the DFT code, Au's d orbitals hold 9.55 electrons, and dxy + dx²−y² − (dxz + dyz)/2 − dz² is 0.00, with z along the axis of Vzz. These counts move charge from anions to cations, so they compare only between sites with like neighbours, and to about 0.03 electron. A positive imbalance makes Vzz more positive, but uneven p orbitals, which aren't counted, often outweigh it.", "The isomer shift is against a source in Pt, from the density at the nucleus by a straight line that is fitted to the measured shifts of 12 sites. It misses those by nearly a fifth of their range, so the shift isn't given as a value."]}, "run_times": {"this_property": ["r²SCAN+rVV10 single point with electric field gradients (18 atoms, 400 k-points): 6.9 min on 4 vCPUs (Intel Xeon).", "r²SCAN+rVV10 single point with electric field gradients on a coarser k-mesh as a check (18 atoms, 200 k-points): 3.7 min on 4 vCPUs (Intel Xeon).", "r²SCAN+rVV10 single point (18 atoms, 200 k-points): 66 s on 16 vCPUs (Intel Xeon).", "Together these used 60 vCPU-minutes."]}}